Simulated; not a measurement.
{"property": "capture of carriers at a defect's level", "host": "bixbyite Y₂O₃", "formula": "Y2O3", "space_group": "Ia-3", "defect": "Bi on a site of Y", "symbol": "Bi_Y", "level": "(+1/0)", "lies_on": "site 1 of Y's 2 kinds (6 O at a mean 2.28 Å in the crystal)", "series": ["Capture at the levels of Bi_Y in bixbyite Y₂O₃", "Capture at the (+1/0) level of Bi_Y in bixbyite Y₂O₃, alone and with a neighbouring defect", "Capture at the (+1/0) level of defects on a site of Y in bixbyite Y₂O₃", "Capture at the (+1/0) level of Bi on a cation's site, in several hosts"], "method": "Every value is calculated by DFT, and not measured, in our plane-wave PAW DFT code. Each is under its method's name: the screened hybrid HSE06; DD-r²SCAN, which is r²SCAN with a share of 1/ε∞ = 0.267 of unscreened exact exchange; the middle-range hybrid HISS; or plain r²SCAN, whose gap is too narrow. The cell has 160 sites, on r²SCAN's lattice, with one mean-value k-point and smooth cutoffs centred on 510 eV (HSE06 and HISS) and 540 eV (DD-r²SCAN and r²SCAN). Each charge's start came from a search of many sites, shapes and spins in r²SCAN and HSE06. HSE06 relaxed those starts. To find two states that a downhill path joins, one charge's structure is then given the other charge and relaxed. Each method relaxed both states at those spins, and followed each along the line through the minima, with closed shells kept unpolarised. Lower electronic states were searched for at both minima's structures, and not at the other points. The points take a looser SCF tolerance than the default, which moved a test's energy by under 0.2 meV. Where the carrier leaves its orbital on the defect, the difference of the two curves is extended as a straight line. Levels have Kumagai and Oba's correction (Phys. Rev. B 89, 195205), and count from that method's own band edges. The ions beyond the cell are added, as a second vibration that a point charge displaces, to the relaxation energies, Huang–Rhys factors, light, barriers and cross-sections. Cross-sections follow Alkauskas, Yan and Van de Walle (Phys. Rev. B 90, 075202), on each method's anharmonic curves. All take HSE06's electron–phonon coupling with the bands within 26 meV of the edge, uncorrected for the cell's charge, and a point charge's Sommerfeld factor at HSE06's harmonic mean mass. That analysis is by our own code. There is no spin–orbit coupling, dispersion term, vibrational entropy or narrowing of the gap by vibrations.", "lab_check": {"result": "This kind missed most of the marks that were set before it was compared with measurements. Only its levels passed. The figures are HSE06's, mostly for Si, Ge and GaN, and no gate oxide or silicon nitride was checked.", "levels": "Passed in HSE06 and DD-r²SCAN, and missed in the other two. 55 of 57 were found, and missed by 0.13 eV on average (10% of the gap), and by up to 0.67. DD-r²SCAN's missed by 0.13, HISS's by 0.18 and r²SCAN's by 0.28. Differences within a host missed by 0.14 eV, which is 90% of their mean size, though those over 0.2 eV had the right sign in 93% of pairs. The only three in oxides (Ga₂O₃ and ZnO) were all about 0.4 eV too shallow (34 to 71% of their depth). HSE06's gaps of GaN and AlN are 8% too narrow, and the other hybrids' 5 to 16% too wide. Oxides' gaps may be further off.", "relaxation_energies": "Missed. 20 were too large by 0.17 eV on average (53% of the measured mean), as an offset and not a factor, and the other hybrids' were larger still. In GaN about 0.07 eV of that comes from how the measured ones are defined. Changes within a host were good to 28%, and those over 0.1 eV had the right sign in 96% of pairs. Ten phonon energies were 37% too low, largely as they leave out the ions beyond the cell.", "light": "Missed. All 16 energies were too low, by 0.45 eV on average (17%; DD-r²SCAN's missed by 12% and HISS's by 11%) and by up to 1.3 in ZnO, though changes over 0.2 eV within a host all had the right sign. Ten widths in GaN were within 11% on average, but their order was unreliable.", "cross_sections": "Missed badly. 30 of 44 got a value. The 16 that release under three times their relaxation energy were off by a median factor of 10, and by up to 10⁵. The other 14 were off by a median factor of about 6,000, and by up to 10¹⁰ or more, nearly all too low, as were all 7 at attractive centres.", "barriers": "Missed. The cross-sections' own had a value for only 11, which missed by 0.02 eV on average, or as much as their size. Of the 16 classical barriers on the curves, 8 were under 0.1 eV, and the rest were 0.12 to 2.3 eV. So a high barrier or a small cross-section here doesn't show that the real capture is slow."}, "known_error": "A random sample, of 69 levels of 25 defects, was repeated in HSE06 in a cell about twice as large, at one k-point. In gaps over 2 eV the levels moved by 0.3% of the gap on average, the relaxation energies by 1.5% of their mean and the barriers by 5% of theirs. In narrower gaps those were 1.3%, 7% and 27%, the last mostly in a few cases. Cross-sections typically moved under twofold, but at worst by over 10⁵ (in Ge). By the later, fuller set of those repeats, about one in nine distances between the minima, and one in seven Huang–Rhys factors, moved by 10% or more. Searching 26 crossings in all coordinates changed their barriers by about 20% of their mean, and lowered 5 by over 0.1 eV. In a small cell, VASP's HSE06 repeated 172 sums of the two relaxation energies to 0.3% of their mean in the wider gaps, and to 0.5% in the narrower. In one more it ended in another electronic state, and was 55% higher. A barrier that rests on an extended curve is rough. Searching 47 defects again, with three times the random moves, found a state that was over 0.1 eV lower at 5 of their 154 stable charges (3%), all in oxides.", "definitions": "Q is the mass-weighted distance along the straight line from the higher charge's minimum (x = 0) to the lower's (x = 1). A charge's relaxation energy is its energy at the other's structure above its own minimum. Its phonon energy is from the cell's curvature along Q about that minimum, and its Huang–Rhys factor counts the phonons in its relaxation. A barrier on the curves is the least classical energy at which the two states meet, with the carrier at its band's edge. Tunnelling or a crossing off the line can make a real activation energy far lower, and a repulsive centre's field adds to it. Marcus's is (released − λ)²/4λ, for the mean relaxation energy λ, where the two are within twofold. A capture is inverted if it releases more than the final charge's relaxation energy. Light's energies are vertical ones, between the level and that band's edge. They're given where they lie in the gap and both charges keep the carrier on the defect, and don't show that it glows. A width is at half height, for a Gaussian. It takes one vibration along the line for all those in the cell, and so is narrower than they would give wherever soft and stiff ones both take part. A cross-section is for direct capture by many phonons alone, into one final structure, and is the coefficient over √(3kT/m), with the density-of-states mass. It leaves out capture through excited or hydrogen-like states, other vibrations, Auger capture and light, so a real one can be far larger. The carrier is taken to be in its band, though many oxides trap holes by themselves. A host's atom between the sites, with an empty site beside it, has sometimes just swung aside by about 1 Å, with its bonds whole. A small v is a vacancy.", "notes_with_values_in_HSE06_unless_they_name_another_method": ["In this host HSE06 traps a hole with no defect, about 0.13 eV from its band's edge. So a defect binds one only by as much as its level is deeper than that.", "Some of these results are doubtful; see the notes after them."], "band_gap_eV": {"HSE06": 5.66, "DD-r²SCAN": 6.82, "HISS": 6.42, "r²SCAN": 4.67}, "level_above_valence_band_eV": {"HSE06": 1.65, "DD-r²SCAN": 2.34, "HISS": 2.15, "r²SCAN": 1.01}, "distance_between_the_minima_u½Å": {"HSE06": 1.5, "DD-r²SCAN": 1.54, "HISS": 1.57, "r²SCAN": 1.41}, "longest_move_of_an_atom_Å": {"HSE06": 0.12, "DD-r²SCAN": 0.13, "HISS": 0.13, "r²SCAN": 0.11}, "part_of_each_relaxation_energy_from_ions_beyond_the_cell_eV": 0.29, "states": [{"charge": 1, "net_spin_μB": 1, "structure_in_HSE06": "One Bi lies on a 6-fold site of Y, with 6 O at 2.25 Å.", "relaxation_energy_eV": {"HSE06": 0.98, "DD-r²SCAN": 1.05, "HISS": 1.1, "r²SCAN": 0.86}, "phonon_energy_meV": {"HSE06": 53, "DD-r²SCAN": 54, "HISS": 55, "r²SCAN": 51}, "Huang_Rhys_factor": {"HSE06": 17.0, "DD-r²SCAN": 18.0, "HISS": 19.0, "r²SCAN": 15.0}}, {"charge": 0, "net_spin_μB": 0, "structure_in_HSE06": "One Bi lies on a 6-fold site of Y, with 6 O at 2.37 Å.", "relaxation_energy_eV": {"HSE06": 1.08, "DD-r²SCAN": 1.16, "HISS": 1.22, "r²SCAN": 0.97}, "phonon_energy_meV": {"HSE06": 53, "DD-r²SCAN": 54, "HISS": 54, "r²SCAN": 52}, "Huang_Rhys_factor": {"HSE06": 19.0, "DD-r²SCAN": 20.0, "HISS": 21.0, "r²SCAN": 17.0}}], "electron_capture": {"reaction": "Bi_Y(+1) + e⁻ → Bi_Y(0)", "centre": "attractive", "energy_released_eV": {"HSE06": 4.01, "DD-r²SCAN": 4.48, "HISS": 4.27, "r²SCAN": 3.66}, "Marcus's_barrier_eV": {"HSE06": 2.15, "DD-r²SCAN": "over 2.5", "HISS": 2.09, "r²SCAN": 2.06}, "emitted_light_eV": {"HSE06": 2.92, "DD-r²SCAN": 3.31, "HISS": 3.05, "r²SCAN": 2.69}, "its_width_at_0_K_eV": {"HSE06": 0.62, "DD-r²SCAN": 0.64, "HISS": 0.66, "r²SCAN": 0.58}, "absorbed_light_that_frees_the_carrier_eV": {"HSE06": 4.99, "DD-r²SCAN": 5.53, "HISS": 5.37, "r²SCAN": 4.52}, "doubts_on_the_cross_section": "In HSE06 the capture releases over three times its relaxation energy, where one vibration gives far too little, and other routes usually take over. An attractive centre often captures much faster through its hydrogen-like states.", "direct_multiphonon_cross_section_at_300_K_cm²": {"HSE06": "under 1e-24", "DD-r²SCAN": "under 1e-24", "HISS": "under 1e-24", "r²SCAN": "under 1e-24"}, "in_HSE06": {"coupling_eV_per_u½Å": 0.059, "coupling_taken_at": "Bi_Y(0)", "Sommerfeld_factor_at_300_K": 9.2}}, "hole_capture": {"reaction": "Bi_Y(0) + h⁺ → Bi_Y(+1)", "centre": "neutral", "energy_released_eV": {"HSE06": 1.65, "DD-r²SCAN": 2.34, "HISS": 2.15, "r²SCAN": 1.01}, "barrier_rests_on_an_extended_curve_in": "r²SCAN", "barrier_on_the_curves_eV": {"r²SCAN": 0.01}, "Marcus's_barrier_eV": {"HSE06": 0.09, "DD-r²SCAN": 0.34, "HISS": 0.21, "r²SCAN": 0.0}, "emitted_light_eV": {"HSE06": 0.67, "DD-r²SCAN": 1.29, "HISS": 1.05, "r²SCAN": 0.16}, "its_width_at_0_K_eV": {"HSE06": 0.54, "DD-r²SCAN": 0.56, "HISS": 0.57}, "absorbed_light_that_frees_the_carrier_eV": {"HSE06": 2.73, "DD-r²SCAN": 3.5, "HISS": 3.37, "r²SCAN": 1.98}, "direct_multiphonon_cross_section_at_300_K_cm²": {"HSE06": 7.5e-17, "DD-r²SCAN": 1.1e-19, "HISS": 2.9e-18, "r²SCAN": 1e-15}, "its_range_among_the_hybrids_in_decades": 2.8, "in_HSE06": {"coupling_eV_per_u½Å": 0.01, "coupling_taken_at": "Bi_Y(+1)", "Sommerfeld_factor_at_300_K": 1.0, "coefficient_at_300_K_cm³_per_s": 5.1e-10, "cross_section_cm²": {"150 K": 7e-17, "450 K": 1e-16}, "its_activation_energy_near_300_K_eV": 0.01}}, "agreement_between_methods": {"the_level_lies": {"in the gap's lower half": "HSE06, DD-r²SCAN, HISS and r²SCAN"}, "the_lower_barrier_on_the_curves_is": {"the hole's": "HSE06, DD-r²SCAN, HISS and r²SCAN"}, "the_electron's_capture_is": {"inverted": "HSE06, DD-r²SCAN, HISS and r²SCAN"}, "the_hole's_capture_is": {"inverted": "HSE06, DD-r²SCAN, HISS and r²SCAN"}, "range_of_λ_among_the_hybrids_as_percent_of_its_mean": 12}, "atoms_in_HSE06": {"orbital_that_takes_the_carrier": "By Löwdin's projections at x = 0.5 and one k-point, which can make like atoms differ, it has 23% on Bi1 (mostly s), 10% on O1 (mostly p), 10% on O6 (mostly p), 10% on O5 (mostly p), 10% on O4 (mostly p) and 10% on O3 (mostly p), and 1% on the half of the atoms that is furthest from the defect.", "bonds_and_near_distances_that_change_most_Å_from_+1_to_0": ["O1–Bi1 2.253 → 2.367", "O4–Bi1 2.253 → 2.367", "O5–Bi1 2.253 → 2.367", "O2–Bi1 2.253 → 2.366", "O3–Bi1 2.253 → 2.366", "O6–Bi1 2.253 → 2.366"], "columns": "atom | place at x = 0, in Å from the defect's middle | move to x = 1, in Å | moments at x = 0 and 1, in μB | Bader charges likewise", "nearest_atoms": ["O1 | -1.01 1.48 -1.36 | -0.09 0.07 -0.05 | 0.12 0.00 | -1.38 -1.44", "O2 | -1.36 1.01 1.48 | -0.05 0.09 0.07 | 0.12 0.00 | -1.38 -1.44", "O3 | -1.48 -1.36 -1.01 | -0.07 -0.05 -0.09 | 0.12 0.00 | -1.38 -1.44", "O4 | 1.36 -1.01 -1.48 | 0.05 -0.09 -0.07 | 0.12 0.00 | -1.38 -1.44", "O5 | 1.48 1.36 1.01 | 0.07 0.05 0.09 | 0.12 0.00 | -1.38 -1.44", "O6 | 1.01 -1.48 1.36 | 0.09 -0.07 0.05 | 0.12 0.00 | -1.38 -1.44"]}, "curves_in_HSE06": {"columns": "x | Q in u½Å | the cell's energy in eV above its own minimum, of Bi_Y(+1) | of Bi_Y(0). Brackets mark a point that the curve leaves out, as one charge's electrons are changing their state there or before it, and a dash one that wasn't obtained.", "points": ["-1.75 | -2.62 | 2.590 | 6.051", "-1.30 | -1.95 | 1.407 | 4.331", "-0.87 | -1.30 | 0.613 | 2.864", "-0.44 | -0.66 | 0.151 | 1.674", "0.00 | 0.00 | 0.000 | 0.792", "0.25 | 0.37 | 0.046 | 0.439", "0.50 | 0.75 | 0.181 | 0.192", "0.75 | 1.12 | 0.397 | 0.047", "1.00 | 1.50 | 0.687 | 0.000", "1.43 | 2.14 | 1.335 | 0.133", "1.92 | 2.87 | (2.205) | 0.586", "2.44 | 3.65 | – | 1.383", "3.00 | 4.50 | – | 2.579"]}, "host_crystal": {"primitive_cell_Å": ["5.3045 5.3045 5.3045", "5.3045 -5.3045 -5.3045", "-5.3045 5.3045 -5.3045"], "supercell_matrix": [[-1, 1, 0], [0, -1, 1], [1, 2, 1]], "nearest_image_Å": 15, "means_over_directions_in_r²SCAN": {"optical_permittivity": 3.75, "static_permittivity": 12.8, "mean_longitudinal_optical_phonon_meV": 74}, "masses_of_one_band_and_valley_in_HSE06": {"electron": {"density_of_states": 0.52, "harmonic_mean": 0.52}, "hole": {"density_of_states": 2.9, "harmonic_mean": 2.5}}}, "notes_on_the_results": {"notes_with_values_in_HSE06_unless_they_name_another_method": ["Bi_Y(+1) is never the lowest charge (a negative U), by at least 0.15 eV: +2 and 0 are equal at 1.80 eV from the valence band's edge."]}, "run_times": ["HSE06 relaxation and search for lower electronic states in our DFT code, 3 runs (160 atoms): 27 to 30 s each on one H100.", "HSE06 in our DFT code: both charges' relaxations, the points of both curves, and the searches for lower electronic states (160 atoms): 231 s on one H100.", "HSE06 relaxation of the perfect supercell, and band edges in the primitive cell, in our DFT code (160 atoms): 20 s on one H200.", "HSE06 electron–phonon couplings with the band edges in our DFT code (160 atoms): 288 s on one H100.", "DD-r²SCAN in our DFT code: both charges' relaxations, the points of both curves, and the searches for lower electronic states (160 atoms): 299 s on one H100.", "DD-r²SCAN relaxation of the perfect supercell, and band edges in the primitive cell, in our DFT code (160 atoms): 20 s on one H200.", "HISS in our DFT code: both charges' relaxations, the points of both curves, and the searches for lower electronic states (160 atoms): 279 s on one H100.", "HISS relaxation of the perfect supercell, and band edges in the primitive cell, in our DFT code (160 atoms): 37 s on one H200.", "r²SCAN in our DFT code: both charges' relaxations, the points of both curves, and the searches for lower electronic states (160 atoms): 1,111 s on 32 vCPUs (AMD EPYC 9755).", "r²SCAN relaxation of the perfect supercell, and band edges in the primitive cell, in our DFT code (160 atoms): 18 s on 32 vCPUs (AMD EPYC)."]}